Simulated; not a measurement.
{"formula": "BaCu2Te2", "space_group": "I4/mmm", "property": "orbital make-up of the electronic states", "method": {"name": "r²SCAN+rVV10, with Löwdin's projections of the states", "program": "our DFT code", "known_error": "In our tests on 61 crystals, our DFT code and VASP agreed within 0.05 eV on a centre and 1 point on a share nine times in ten, but another choice of orbitals often changes a share by 10 to 60% of itself, and typically moves a centre by 0.1 eV, or by 0.3 for an early metal's d and 0.7 for a metal's p."}, "notes": ["Our DFT code projects the states on free atoms' orbitals, made orthogonal by Löwdin's method, and our own script averages over energy, so counts and shares are approximate.", "A shell's centre is the mean energy of the middle 80% of its filled states, over all its element's atoms, and its marks are the means around their 10% and 90% points. Its count includes its share of the bonds, so a formally empty shell has one too.", "Energies are from the valence-band top, and states are counted down to −12 eV, or −17 for Ba 5p, Te 5s and Te 5p. A shell may have gaps between its marks, so its centre is a mean and needn't be a level. Weight in a distant band can pull a mark far out, and the centre too.", "The shares of the highest filled and the lowest empty state are means over any states that are degenerate with them. Those within 0.3 eV can differ, since a flatter band nearby can outweigh that state.", "The rest of the states lies in shells that aren't named, such as most elements' outer s, or in no orbital, as between the atoms. Most metals' empty p shells aren't projected on, so their neighbours' counts and shares take in part of that weight.", "The empty d shell of Ba is projected on for the shares, and not for the counts.", "The d shell of Ba is wide enough to take in part of the neighbours' states, so its weight in the filled states can be too high.", "These states are calculated without spin–orbit coupling, which would split Ba 5p and Te 5p, and could mix or swap the make-up of the band edges.", "The remaining notes are on the crystal's structure and ground state.", "The ground state's two gaps alone don't show whether spin–orbit coupling has inverted the bands.", "r²SCAN+rVV10 puts Cu's and Ag's filled d levels too high, so such a compound's gap is typically 0.6 to 1.1 eV too narrow, and can close.", "With spin–orbit coupling a gap in r²SCAN+rVV10 is usually too narrow, unless the bands are inverted, so it needn't be nearer the real one than the gap without."], "caution": "The crystal's structure or ground state is in some doubt; see the notes after the results.", "values": {"filled_shells": {"Ba 5p": {"electrons_per_atom": 6.0, "centre_eV": -14.3, "lower_mark_eV": -14.6, "upper_mark_eV": -13.7}, "Cu 3d": {"electrons_per_atom": 9.9, "centre_eV": -2.52, "lower_mark_eV": -3.8, "upper_mark_eV": -1.3}, "Te 5s": {"electrons_per_atom": 1.8, "centre_eV": -11.78, "lower_mark_eV": -12.6, "upper_mark_eV": -9.1}, "Te 5p": {"electrons_per_atom": 5.1, "centre_eV": -3.43, "lower_mark_eV": -5.4, "upper_mark_eV": -0.8}}, "shares_within_0.3_eV_of_the_valence_band_top_percent": {"Te 5p": 59, "Cu 3d": 33, "Ba 5d": 5, "the rest": 3}, "shares_within_0.3_eV_of_the_conduction_band_bottom_percent": {"Ba 5d": 81, "Te 5p": 5, "Cu 3d": 4, "the rest": 9}, "shares_of_the_highest_filled_state_percent": {"Te 5p": 70, "Cu 3d": 24, "the rest": 6}, "shares_of_the_lowest_empty_state_percent": {"Ba 5d": 95, "the rest": 5}}, "structure": {"cell": {"a": 4.248, "c": 14.054}, "sites": [["Ba", "2a", 0, 0, 0], ["Cu", "4d", 0, 0.5, 0.25], ["Te", "4e", 0, 0, 0.3623]], "relaxed_in": "r²SCAN+rVV10", "starting_structure": "a calculated one from the Open Quantum Materials Database"}, "ground_state": {"method": "r²SCAN+rVV10", "program": "our DFT code", "energy_above_hull_meV_per_atom": 66, "magnetic_order": "none"}, "notes_on_the_results": {"notes": ["The highest energy at which Ba 5p holds most of the states is −14.01 eV, and the next band begins 1.15 eV above that.", "The remaining notes are on the crystal's structure and ground state.", "Another structure of this formula, one from the Materials Project in space group Pnma, lies 49 meV per atom below the crystal."]}, "run_times": {"this_property": ["Our DFT code, r²SCAN+rVV10 single point with density of states, 2 runs (5 atoms, 7×7×7 k-mesh, 14×14×14 k-mesh for the density of states): 11 to 12 s each on 16 vCPUs (AMD EPYC).", "Of these, the runs added for the analysis of the shells (methods run: r²SCAN+rVV10) used 3.2 vCPU-minutes.", "Of these, the runs added for the analysis of the band edges (methods run: r²SCAN+rVV10) used 2.9 vCPU-minutes.", "A calculation may also rest on runs that weren't added for it."]}}